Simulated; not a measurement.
{"material": "amorphous Hf₄₈Nb₃₁Zr₂₁ oxide", "family": "optical oxide films and glasses", "design": {"base": "Hf", "second": "Zr", "second_percent": 21, "third": "Nb", "third_percent": 31, "fourth": null, "fourth_percent": 0}, "nominal_atomic_percent": {"Hf": 15.21, "Nb": 9.83, "O": 68.3, "Zr": 6.66}, "method": "One cell of this glass, which learned potentials quenched from the melt and DFT then relaxed. One cell's values scatter about the glass's. Springs kept the hot anions from pairing. So fast a quench leaves more disorder than a real glass has, and the composition may really crystallise or unmix. VASP then calculated the cells in r²SCAN+rVV10 at one k-point, without spin. A cell counts as relaxed if no force is over 0.15 eV/Å. A learned potential proposes how the ions follow a strain or a field, and directions in which it slides are pinned. That can leave one cell's modulus a fifth too high. The moduli are Voigt's averages, an upper bound. Neighbours are counted within 1.32 times the cation's usual distance to its three nearest anions, and their means are over the cations. The mean bond length averages each kind of bond's median. The formation energy is from the elements' crystals and molecules, whose runs had their own cutoff and k-meshes, with no correction. The electrons' responses are plain r²SCAN's. The spectrum is of independent electrons on a finer mesh, with the empty bands raised by HSE06's shift. Tauc's line is fitted where α is 30,000 to 200,000 per cm, and no gap is given where it ends well below the cells' lowest transitions. The index is at 633 nm, from ε∞ in a finite field, with that spectrum's dispersion.", "check_against_measurements": {"summary": "Against measurements on dense films and bulk glasses of oxides and oxynitrides, this method's mean error, and its root-mean-square error in a change, were: density 1% low and 5% (45 cases); Young's modulus 18% low and 21% (29 cases); index 1% high and 3% (34 cases); dielectric constant κ 3% low and 37% (76 cases); Tauc gap 13% low and 23% (31 cases, and 1 with no value). Over amorphous materials of all sorts, they were 1% high and 2% for 50 bond lengths, and 1% high and 13% for 53 coordination numbers. No formation energy or thermal conductivity was compared.", "properties": {"density": {"bar": "met", "least_change_taken_as_resolved": "12%"}, "Young's modulus": {"bar": "missed, with an error in a change of 21% (23% among films), against a bar of 11% and 64% for predicting no change", "least_change_taken_as_resolved": "26%"}, "refractive index": {"bar": "missed, with an error in a change of 4.1% among films, against a bar of 3.5% and 19% for predicting no change", "least_change_taken_as_resolved": "7%"}, "dielectric constant κ": {"bar": "missed, with an error in a change of 37% (45% among films), against a bar of 15% and 90% for predicting no change", "least_change_taken_as_resolved": "57%"}, "Tauc gap": {"bar": "missed, with an error in a change of 23%, against a bar of 9% and 39% for predicting no change", "least_change_taken_as_resolved": "26%"}, "mean bond length": {"bar": "missed, with an error in a change of 2.7% among films, against a bar of 2% and 22% for predicting no change", "least_change_taken_as_resolved": "4%"}, "mean coordination number": {"bar": "missed, with an error in a change of 13% (15% among films), against a bar of 10% and 69% for predicting no change", "least_change_taken_as_resolved": "17%"}}}, "atoms_in_the_cell": {"Hf": 16, "Nb": 10, "O": 71, "Zr": 7}, "density_g_per_cm3": 7.103, "youngs_modulus_gpa": 140.666, "mean_coordination": 6.242, "mean_bond_length_angstrom": 2.078, "formation_energy_ev_per_atom": -3.425, "bulk_modulus_gpa": 116.015, "shear_modulus_gpa": 54.189, "failures": [], "structure_from_the_learned_potential": {"cubic_cell_side_angstrom": 10.964, "positions_angstrom": {"Hf": [[6.551, 4.556, 0.468], [5.503, 1.687, 6.145], [4.408, 2.541, 2.712], [3.324, 0.296, 7.747], [10.254, 5.346, 0.608], [4.46, 4.256, 8.126], [7.668, 3.96, 8.368], [6.238, 10.016, 3.492], [1.074, 10.755, 9.953], [10.958, 2.826, 7.943], [10.764, 6.121, 8.551], [6.632, 9.571, 6.802], [2.713, 5.375, 0.177], [7.713, 7.503, 9.443], [1.571, 1.047, 4.872], [4.953, 7.486, 0.993]], "Nb": [[7.582, 6.697, 2.641], [8.806, 0.488, 8.422], [3.254, 10.626, 1.961], [6.847, 10.26, 10.719], [9.889, 9.626, 0.74], [1.663, 8.818, 6.714], [9.011, 6.663, 6.002], [9.248, 1.524, 3.832], [9.63, 9.317, 4.294], [1.76, 4.582, 6.055]], "O": [[2.357, 10.056, 0.489], [8.613, 0.212, 10.581], [6.914, 4.754, 2.644], [9.717, 4.281, 8.491], [0.124, 2.104, 3.625], [1.038, 5.729, 1.855], [2.622, 2.483, 3.76], [1.046, 2.671, 6.162], [3.282, 3.903, 9.798], [5.55, 0.492, 10.205], [4.495, 1.979, 8.072], [5.546, 7.075, 2.903], [2.851, 7.41, 3.171], [4.609, 9.263, 2.072], [6.866, 10.47, 1.523], [6.196, 7.818, 7.862], [3.432, 3.947, 6.404], [2.611, 1.064, 9.484], [0.087, 1.83, 9.623], [0.883, 5.567, 10.221], [8.278, 2.786, 4.711], [10.519, 0.01, 4.756], [9.318, 6.318, 2.044], [10.617, 5.806, 6.363], [0.838, 4.75, 4.236], [8.045, 5.038, 6.561], [7.726, 9.665, 8.704], [7.71, 6.264, 4.549], [5.152, 5.543, 5.164], [6.169, 0.056, 5.233], [0.835, 7.679, 7.876], [0.809, 8.696, 5.053], [1.237, 4.606, 7.861], [4.072, 6.157, 8.266], [8.274, 10.773, 3.856], [6.189, 3.546, 6.929], [10.379, 9.124, 2.494], [4.854, 0.597, 2.991], [3.595, 1.042, 5.83], [5.539, 2.86, 1.048], [10.418, 10.464, 8.618], [4.738, 5.487, 0.626], [5.677, 8.678, 5.024], [8.593, 4.043, 0.264], [7.192, 0.642, 7.293], [3.013, 3.99, 1.72], [8.515, 8.789, 5.843], [5.878, 3.527, 9.602], [0.001, 3.403, 1.032], [9.495, 6.531, 10.132], [3.428, 8.288, 6.513], [2.119, 10.692, 3.411], [2.311, 6.326, 5.423], [9.005, 7.206, 7.848], [7.085, 5.567, 9.369], [8.329, 2.212, 9.317], [5.743, 8.569, 10.32], [3.359, 1.441, 1.147], [4.907, 10.063, 7.765], [9.637, 1.634, 7.117], [8.82, 1.769, 2.066], [7.815, 8.525, 3.164], [1.582, 10.792, 6.637], [5.504, 2.821, 4.43], [10.001, 7.322, 4.371], [10.846, 0.349, 0.656], [2.492, 9.521, 8.658], [3.359, 7.322, 10.661], [6.927, 6.687, 0.742], [0.147, 8.891, 10.665], [8.324, 8.714, 0.09]], "Zr": [[4.34, 2.117, 10.354], [1.254, 3.605, 2.633], [4.257, 8.087, 8.67], [9.533, 2.135, 0.178], [1.086, 6.804, 3.764], [6.789, 4.435, 4.893], [4.32, 7.207, 4.647]]}}, "structure_relaxed_by_dft": {"cubic_cell_side_angstrom": 10.913, "positions_angstrom": {"Hf": [[6.503, 4.533, 0.441], [5.5, 1.671, 6.116], [4.398, 2.549, 2.709], [3.307, 0.32, 7.717], [10.196, 5.293, 0.583], [4.42, 4.253, 8.053], [7.641, 3.89, 8.342], [6.244, 9.983, 3.46], [1.06, 10.662, 9.916], [0.058, 2.803, 7.913], [10.716, 6.073, 8.51], [6.616, 9.522, 6.771], [2.69, 5.365, 0.162], [7.687, 7.454, 9.428], [1.57, 1.054, 4.857], [4.916, 7.466, 1.006]], "Nb": [[7.563, 6.649, 2.628], [8.842, 0.472, 8.395], [3.251, 10.575, 1.97], [6.816, 10.225, 10.638], [9.85, 9.536, 0.8], [1.61, 8.821, 6.719], [8.98, 6.604, 5.983], [9.214, 1.535, 3.84], [9.623, 9.273, 4.307], [1.68, 4.632, 5.985]], "O": [[2.376, 9.994, 0.481], [8.628, 0.161, 10.531], [6.887, 4.732, 2.648], [9.691, 4.208, 8.52], [0.131, 2.093, 3.559], [1.067, 5.691, 1.767], [2.614, 2.502, 3.752], [1.003, 2.699, 6.084], [3.256, 3.897, 9.732], [5.464, 0.463, 10.153], [4.449, 1.994, 8.033], [5.541, 7.024, 2.896], [2.846, 7.417, 3.06], [4.635, 9.231, 2.086], [6.865, 10.459, 1.497], [6.165, 7.771, 7.828], [3.36, 3.992, 6.352], [2.536, 1.096, 9.444], [10.87, 1.664, 9.525], [0.872, 5.525, 10.156], [8.226, 2.786, 4.717], [10.466, 0.069, 4.779], [9.321, 6.254, 2.068], [10.599, 5.711, 6.338], [0.797, 4.773, 4.143], [8.044, 4.975, 6.546], [7.69, 9.596, 8.693], [7.666, 6.259, 4.554], [5.124, 5.565, 5.188], [6.218, 0.072, 5.196], [0.888, 7.599, 7.87], [0.727, 8.722, 5.069], [1.242, 4.578, 7.838], [4.015, 6.152, 8.223], [8.289, 10.712, 3.792], [6.151, 3.529, 6.901], [10.439, 8.979, 2.537], [4.844, 0.603, 2.979], [3.595, 1.042, 5.796], [5.522, 2.839, 1.043], [10.397, 10.3, 8.486], [4.714, 5.474, 0.621], [5.652, 8.656, 4.996], [8.534, 4.024, 0.274], [7.204, 0.616, 7.286], [3.028, 3.977, 1.698], [8.488, 8.751, 5.827], [5.837, 3.502, 9.557], [0.035, 3.352, 0.954], [9.44, 6.506, 10.099], [3.365, 8.308, 6.449], [2.11, 10.634, 3.419], [2.262, 6.347, 5.306], [8.973, 7.169, 7.814], [7.053, 5.522, 9.312], [8.224, 2.162, 9.325], [5.716, 8.532, 10.284], [3.313, 1.445, 1.174], [4.889, 10.029, 7.717], [9.564, 1.704, 7.092], [8.752, 1.783, 2.073], [7.816, 8.481, 3.137], [1.554, 10.815, 6.643], [5.467, 2.822, 4.428], [9.957, 7.254, 4.383], [10.805, 0.303, 0.71], [2.459, 9.499, 8.627], [3.33, 7.313, 10.612], [6.902, 6.661, 0.733], [0.13, 8.805, 10.637], [8.272, 8.664, 0.138]], "Zr": [[4.291, 2.125, 10.314], [1.259, 3.57, 2.588], [4.233, 8.061, 8.639], [9.457, 2.104, 0.196], [1.044, 6.814, 3.608], [6.749, 4.427, 4.891], [4.274, 7.206, 4.608]]}}, "run_times": ["melt and quench on the learned potential PET-MAD-S 1.6 (with VASP's single points, to correct its pressure), 6 runs (98 to 104 atoms): 4,471 to 5,187 s each on 4 vCPUs (Intel Xeon).", "r²SCAN+rVV10 relaxation in VASP, 6 runs (98 to 104 atoms): 313 to 1,736 s each on 16 vCPUs (AMD EPYC, Intel Xeon).", "r²SCAN response to a field in VASP, 4 runs (98 to 104 atoms): 1,370 to 3,423 s each on 16 vCPUs (AMD EPYC, Intel Xeon).", "r²SCAN+rVV10 force constants in VASP, 4 runs (98 to 104 atoms): 795 to 1,154 s each on 16 vCPUs (AMD EPYC).", "r²SCAN+rVV10 elastic constants in VASP, 6 runs (98 to 104 atoms): 906 to 1,462 s each on 16 vCPUs (AMD EPYC, Intel Xeon).", "HSE06 levels in VASP, 4 runs (98 to 104 atoms): 225 to 342 s each on 16 vCPUs (AMD EPYC, Intel Xeon).", "r²SCAN optical spectrum in VASP, 4 runs (98 to 104 atoms): 701 to 818 s each on 16 vCPUs (AMD EPYC, Intel Xeon)."]}